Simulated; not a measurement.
{"formula": "CrN", "space_group": "P-6m2", "property": "vacancy", "of": {"defect": "N vacancy", "charge": 0}, "method": {"name": "r²SCAN supercell, relaxed in a fixed cell", "program": "dft", "known_error": "In 25 pure metals the vacancy's energy was 0.3 eV from the measured one on average and up to 1.1 eV off; no alloy or metallic compound was checked, and of magnetic compounds only two oxides, whose O vacancies were 0.3 and 0.9 eV too high."}, "notes": ["It is in an antiferromagnetic supercell of 80 atoms that repeats every 9.6 Å.", "In the compound the chemical potential of N is at most its element's, and wherever it is lower, the vacancy costs less by as much.", "The remaining notes are on the crystal's structure and ground state.", "r²SCAN can give a metal moments that are too large, or that the real one lacks, and can choose the wrong order."], "caution": "The crystal's structure or ground state is in some doubt; see the notes after the results.", "structure": {"cell": {"a": 2.745, "c": 2.6}, "sites": [["Cr", "1a", 0, 0, 0], ["N", "1d", "1/3", "2/3", 0.5]], "relaxed_in": "r²SCAN", "starting_structure": "a calculated one from the Alexandria database"}, "values": {"formation_energy_with_its_atom_put_in_its_element_eV": 1.27, "the_same_with_no_atom_moved_eV": 1.58, "element_as": "N₂ molecules", "change_of_net_moment_muB": 0.1}, "ground_state": {"method": "r²SCAN", "program": "dft", "energy_above_hull_meV_per_atom": 333, "magnetic_order": "antiferromagnetic"}, "notes_on_the_results": {"notes": ["Relaxing moves the nearest atoms: 6 Cr by 0.07 Å outwards.", "A learned potential (PET-OMat) gave DFT its first guess, and found no other low minimum by pushing the atoms around this vacancy.", "The remaining notes are on the crystal's structure and ground state.", "The crystal lies 333 meV per atom above another structure of this formula, a measured one (COD 9016422) in space group Fm-3m.", "In its magnetic order, a distortion strains the crystal by up to 0.8% and shifts atoms by up to 0.05 Å, which is averaged out in the structure that is given."]}, "run_times": {"this_property": ["The learned potential PET-OMat, relaxations of a supercell with a vacancy (79 atoms, 1 defect position): 38 s on 16 vCPUs (AMD EPYC).", "r²SCAN relaxation in a fixed cell, 2 runs (3×3×3 k-mesh, spin-polarised, 6 steps): 2.8 min (80 atoms) and 3.2 min (79 atoms) on 16 vCPUs (AMD EPYC).", "r²SCAN single point, 3 runs (spin-polarised): from 19 s (8 atoms, 2,160 k-points) to 12 min (79 atoms, 6×6×6 k-mesh) on 16 vCPUs (AMD EPYC), summing to 14 min.", "r²SCAN single point (8 atoms, 270 k-points, spin-polarised): 16 s on 4 vCPUs (AMD EPYC).", "Together these used 5.6 vCPU-hours.", "Its runs, timed or not, include those on the perfect crystal, but not any shared ones behind its element's energy."]}}